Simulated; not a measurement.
{"material": "amorphous SiO₂/largely crystalline HfO₂ with an oxide layer of 50% U and 50% Zr", "family": "dipole layers between amorphous silica and largely crystalline hafnia", "design": {"dopant": "U", "codopant": "Zr", "share": 50}, "added_cations_1e14_per_cm2": {"U": 3.63, "Zr": 3.63}, "method": "Learned potentials made this structure. NEP89 quenched the two films, and PET-MAD relaxed them, and then, with every mass set to 25 u, melted the middle of the stack at 5000 K, held it at 3200 K for 4.5 ps, cooled it to 1400 K in 9 ps and then to 100 K, and relaxed it. r²SCAN at 500 eV (PAW, Γ point, dipole correction) then relaxed it for up to 12 steps, towards 0.12 eV/Å. Atoms tagged 0 stayed where the potentials put them, and those tagged 2 moved as one body. The undoped stacks' and crystalline oxides' values were calculated beforehand in the DFT code, with the same PAW files. A threshold shift is the vacuum step of a blank, which is the same stack with a layer of HfO₂, less this stack's.", "check_against_measurements": "This method missed its check: for six elements, differences between mean shifts were 0.32 V off, where 0.25 was allowed and predicting no change gives 0.44. That supports a large change's direction, and not its size. The other quantities are unchecked. No measured shift was compared for U. No measured shift was compared for Zr.", "limits": "There is no silicon channel, gate metal or fixed charge, and the layer was put at the interface by hand. The potentials have no explicit long-range electrostatics. PET-MAD's energies favour large dipoles more than r²SCAN's do, so it probably exaggerates differences between layers. The slab's free faces can set its gap. The melt's height is fixed by an assumed volume for each oxide, which the added thickness mostly repeats.", "note": "This is one small glass. Its step scatters from glass to glass by 0.6 to 1.2 V, depending on the layer, so only the mean of many is a prediction. A state's shares are as the DFT code divides it among the atoms, and another division would give other shares.", "zero_of_the_shifts": "The blank only adds HfO₂ to HfO₂, which should shift nothing, yet its vacuum step lies 0.26 ± 0.05 V from that of the stack with no layer, for an unknown cause. So the zero of these shifts is unsure by about that much, and those from the blank were mostly more negative than the measured ones. This layer's mean shift is negative from the blank and positive from the stack with no layer, so the calculation doesn't show which way it moves a threshold.", "threshold_shift_of_all_cells_V": {"mean": -0.184, "standard_error": 0.067, "cells": 123, "mean_from_the_stack_with_no_layer": 0.084}, "r2SCAN": {"vacuum_step_hafnia_less_silica_eV": -1.022, "slab_gap_eV": 1.394, "highest_filled_state_shares": {"O": 0.95, "Si": 0.0, "Hf": 0.05, "Zr": 0.0, "U": 0.0}, "lowest_empty_state_shares": {"O": 0.11, "Si": 0.0, "Hf": 0.0, "Zr": 0.0, "U": 0.89}, "threshold_shift_V": 0.288, "largest_force_left_eV_per_angstrom": 0.101, "dopants": {"U": {"effective_coordination_number": 4.08, "oxygen_bond_angstrom": 2.01, "share_of_its_oxygens_on_Si": 0.18, "share_of_its_oxygens_on_Hf": 0.53}, "Zr": {"effective_coordination_number": 4.7, "oxygen_bond_angstrom": 2.022, "share_of_its_oxygens_on_Si": 0.56, "share_of_its_oxygens_on_Hf": 0.19}}, "Si_O_Si_bridges": 37, "oxygens_on_one_Si": 22, "O_O_bonds": 0}, "structure_from_the_learned_potentials": {"cell_angstrom": [10.5, 10.5, 30.0], "elements": "O O Si O O O O O O O Si O O O Si Si O O Si Si O O Si Si O O Si O Si Si O Si Si Si Si Si O Si Si O Si O Si O O O O O Si O O O O O O Si O O O O O O O Si O O Si O O O O O O Hf Hf Hf O O O Hf O O O O O Hf O O O Hf Hf Hf O O O Hf O O O O O Hf O O O O O O O Hf O O O O Hf O Hf O O Hf Hf O O O Hf O O O O O Hf O Hf Hf Hf Hf O Hf O O O Hf O Hf O O O Zr O Zr O U O O O O O U O O U O O O O U O O O Zr O Zr", "tags": "1010001011010010111101101000001110001111111110101111000010000010000101112211222121112211111212222121121221212212111112122111222222211112111222211111111111111111111111111111", "positions_angstrom": [[8.889, 8.976, 10.043], [10.096, 2.97, 6.12], [10.259, 9.717, 10.706], [10.276, 7.886, 8.243], [8.275, 9.634, 7.6], [0.673, 5.413, 7.362], [8.417, 5.115, 10.294], [6.567, 9.819, 5.455], [1.085, 6.31, 9.812], [9.885, 0.723, 11.099], [7.968, 6.648, 6.469], [6.626, 4.302, 13.645], [10.433, 0.871, 7.665], [6.603, 4.826, 8.461], [4.11, 1.186, 12.194], [10.237, 1.318, 6.11], [2.444, 2.764, 15.45], [8.52, 1.937, 12.988], [9.266, 2.53, 14.295], [4.483, 6.776, 13.452], [8.426, 7.992, 5.613], [2.526, 8.672, 11.641], [7.501, 9.919, 18.94], [3.906, 7.888, 8.019], [10.33, 8.787, 12.001], [9.047, 0.356, 5.486], [1.273, 0.52, 8.496], [5.052, 3.951, 6.64], [8.095, 9.594, 5.987], [8.754, 8.41, 8.552], [5.971, 4.563, 11.007], [4.04, 8.815, 11.15], [3.081, 2.582, 9.698], [2.573, 0.771, 5.956], [4.541, 2.48, 7.09], [5.128, 10.182, 6.12], [4.727, 10.246, 11.577], [8.431, 1.31, 11.522], [10.345, 5.698, 17.103], [6.865, 10.017, 17.43], [6.867, 5.476, 9.996], [4.892, 7.746, 12.127], [5.512, 4.106, 12.493], [2.867, 4.099, 10.15], [2.033, 3.667, 12.908], [2.347, 10.496, 7.391], [5.061, 2.51, 12.466], [4.578, 6.407, 7.87], [9.123, 3.69, 10.052], [10.412, 3.659, 11.014], [6.758, 7.083, 10.342], [8.113, 2.465, 10.428], [7.896, 7.128, 8.038], [5.435, 1.147, 6.802], [3.135, 2.264, 6.294], [9.962, 4.317, 7.082], [7.403, 0.033, 11.484], [4.354, 2.448, 8.697], [2.32, 7.533, 7.78], [6.473, 6.124, 6.112], [8.878, 5.3, 6.359], [1.109, 0.936, 5.275], [4.14, 8.469, 9.559], [0.96, 6.769, 8.256], [9.624, 3.639, 8.529], [4.681, 8.892, 7.005], [5.628, 5.337, 7.263], [1.756, 1.974, 8.989], [3.78, 10.468, 5.196], [7.908, 6.976, 12.779], [3.17, 1.614, 10.973], [0.968, 9.905, 9.637], [5.826, 5.631, 22.793], [7.081, 2.129, 24.375], [7.71, 4.569, 15.252], [7.253, 5.845, 17.932], [8.55, 5.633, 22.98], [5.827, 2.13, 22.792], [5.789, 0.38, 24.749], [0.062, 5.598, 20.455], [5.788, 7.386, 24.749], [4.38, 7.316, 21.23], [4.99, 2.132, 15.93], [9.645, 0.401, 21.206], [0.534, 3.882, 24.741], [9.666, 7.381, 23.268], [0.268, 6.216, 18.554], [10.002, 7.394, 21.149], [3.494, 5.045, 15.564], [4.989, 0.434, 17.11], [10.393, 9.238, 20.478], [7.083, 9.128, 24.375], [6.316, 4.45, 16.836], [3.302, 2.132, 22.989], [5.83, 9.126, 22.791], [9.664, 3.881, 23.267], [0.535, 0.381, 24.742], [9.018, 9.29, 18.961], [8.551, 9.13, 22.981], [1.974, 5.282, 20.439], [3.97, 10.259, 18.68], [4.414, 7.384, 23.279], [6.465, 8.948, 19.75], [8.231, 7.379, 24.798], [2.976, 3.881, 24.801], [3.001, 0.48, 16.549], [5.788, 3.884, 24.75], [4.775, 3.948, 21.037], [8.229, 3.881, 24.793], [1.826, 9.13, 24.374], [9.775, 3.862, 21.116], [0.534, 7.381, 24.742], [0.953, 4.664, 16.446], [5.247, 2.159, 18.496], [5.608, 2.113, 20.43], [7.47, 0.909, 19.663], [9.194, 2.087, 20.271], [0.577, 5.625, 22.785], [7.694, 6.604, 16.039], [1.828, 5.629, 24.373], [7.083, 5.631, 24.374], [7.329, 3.232, 20.544], [4.634, 0.457, 21.121], [10.333, 6.91, 16.044], [9.664, 0.382, 23.269], [3.299, 9.134, 22.989], [2.975, 0.382, 24.804], [3.3, 5.633, 22.987], [0.574, 2.129, 22.787], [8.23, 0.38, 24.796], [4.415, 0.382, 23.28], [1.514, 9.787, 19.633], [6.908, 5.094, 20.984], [4.582, 9.094, 20.221], [6.81, 8.394, 15.609], [4.416, 3.884, 23.278], [3.668, 7.62, 18.938], [1.807, 0.819, 18.302], [1.016, 6.021, 12.923], [0.576, 9.126, 22.787], [8.547, 2.13, 22.98], [1.828, 2.131, 24.373], [2.974, 7.381, 24.802], [3.772, 5.796, 20.007], [3.663, 5.252, 18.028], [8.65, 9.207, 15.611], [3.087, 7.325, 14.056], [10.413, 8.927, 16.198], [5.738, 7.227, 17.33], [1.385, 7.995, 13.075], [4.353, 5.245, 12.87], [7.308, 8.487, 11.983], [3.237, 0.769, 13.483], [1.003, 9.366, 14.538], [9.634, 4.169, 14.241], [5.521, 6.981, 14.65], [0.211, 1.853, 14.469], [4.125, 3.566, 16.958], [8.166, 2.618, 15.469], [0.12, 1.833, 19.035], [3.878, 7.358, 16.786], [2.151, 7.934, 16.644], [0.589, 0.205, 16.853], [8.324, 5.781, 19.769], [6.811, 9.222, 13.743], [1.518, 4.34, 14.573], [4.883, 9.201, 16.002], [2.725, 2.658, 18.132], [5.852, 5.649, 19.453], [1.886, 0.8, 14.947], [8.959, 4.844, 17.201], [1.376, 4.906, 11.175]]}, "structure_after_r2SCAN": {"cell_angstrom": [10.5, 10.5, 30.0], "elements": "O O Si O O O O O O O Si O O O Si Si O O Si Si O O Si Si O O Si O Si Si O Si Si Si Si Si O Si Si O Si O Si O O O O O Si O O O O O O Si O O O O O O O Si O O Si O O O O O O Hf Hf Hf O O O Hf O O O O O Hf O O O Hf Hf Hf O O O Hf O O O O O Hf O O O O O O O Hf O O O O Hf O Hf O O Hf Hf O O O Hf O O O O O Hf O Hf Hf Hf Hf O Hf O O O Hf O Hf O O O Zr O Zr O U O O O O O U O O U O O O O U O O O Zr O Zr", "tags": "1010001011010010111101101000001110001111111110101111000010000010000101112211222121112211111212222121121221212212111112122111222222211112111222211111111111111111111111111111", "positions_angstrom": [[8.902, 8.972, 10.044], [10.096, 2.97, 6.12], [10.305, 9.658, 10.704], [10.276, 7.886, 8.243], [8.275, 9.634, 7.6], [0.673, 5.413, 7.362], [8.407, 5.048, 10.331], [6.567, 9.819, 5.455], [1.097, 6.288, 9.807], [9.959, 0.652, 11.158], [7.968, 6.648, 6.469], [6.628, 4.228, 13.601], [10.433, 0.871, 7.665], [6.603, 4.826, 8.461], [4.108, 1.118, 12.178], [10.237, 1.318, 6.11], [2.638, 2.718, 15.348], [8.637, 1.872, 13.024], [9.336, 2.53, 14.318], [4.534, 6.736, 13.459], [8.426, 7.992, 5.613], [2.564, 8.611, 11.645], [7.631, 9.754, 18.873], [3.906, 7.888, 8.019], [10.377, 8.688, 11.973], [9.047, 0.356, 5.486], [1.273, 0.52, 8.496], [5.052, 3.951, 6.64], [8.095, 9.594, 5.987], [8.754, 8.41, 8.552], [5.941, 4.52, 10.994], [4.075, 8.767, 11.158], [3.089, 2.539, 9.706], [2.573, 0.771, 5.956], [4.541, 2.48, 7.09], [5.128, 10.182, 6.12], [4.773, 10.191, 11.589], [8.508, 1.254, 11.559], [10.449, 5.545, 17.076], [6.958, 9.884, 17.376], [6.869, 5.419, 10.004], [4.952, 7.703, 12.132], [5.487, 4.053, 12.478], [2.916, 4.043, 10.224], [2.029, 3.599, 12.916], [2.347, 10.496, 7.391], [5.018, 2.468, 12.461], [4.578, 6.407, 7.87], [9.159, 3.652, 10.063], [10.464, 3.647, 11.004], [6.79, 7.03, 10.375], [8.189, 2.398, 10.456], [7.896, 7.128, 8.038], [5.435, 1.147, 6.802], [3.135, 2.264, 6.294], [9.962, 4.317, 7.082], [7.473, -0.011, 11.549], [4.354, 2.448, 8.697], [2.32, 7.533, 7.78], [6.473, 6.124, 6.112], [8.878, 5.3, 6.359], [1.109, 0.936, 5.275], [4.173, 8.445, 9.564], [0.96, 6.769, 8.256], [9.624, 3.639, 8.529], [4.681, 8.892, 7.005], [5.628, 5.337, 7.263], [1.748, 1.976, 8.993], [3.78, 10.468, 5.196], [7.961, 6.937, 12.801], [3.185, 1.508, 10.931], [0.992, 9.881, 9.622], [6.016, 5.441, 22.746], [7.271, 1.939, 24.328], [7.739, 4.551, 15.184], [7.345, 5.745, 17.924], [8.739, 5.443, 22.933], [6.017, 1.94, 22.745], [5.979, 0.19, 24.702], [0.245, 5.412, 20.415], [5.977, 7.196, 24.702], [4.525, 7.148, 21.18], [5.112, 2.043, 15.914], [9.783, 0.194, 21.156], [0.724, 3.692, 24.694], [9.855, 7.192, 23.22], [0.408, 6.063, 18.517], [10.197, 7.208, 21.102], [3.444, 5.107, 15.602], [5.065, 0.304, 17.097], [10.522, 9.045, 20.417], [7.273, 8.938, 24.328], [6.369, 4.391, 16.793], [3.491, 1.942, 22.942], [6.02, 8.936, 22.744], [9.854, 3.691, 23.22], [0.725, 0.191, 24.695], [9.152, 9.118, 18.853], [8.741, 8.94, 22.934], [2.139, 5.022, 20.359], [4.093, 10.096, 18.65], [4.603, 7.194, 23.232], [6.602, 8.773, 19.679], [8.421, 7.19, 24.75], [3.166, 3.692, 24.754], [3.098, 0.422, 16.518], [5.978, 3.694, 24.703], [4.906, 3.749, 21.0], [8.418, 3.692, 24.746], [2.016, 8.94, 24.327], [9.915, 3.696, 21.072], [0.724, 7.191, 24.695], [0.962, 4.389, 16.474], [5.366, 2.003, 18.471], [5.768, 1.933, 20.398], [7.613, 0.726, 19.622], [9.323, 1.906, 20.272], [0.767, 5.436, 22.738], [7.82, 6.514, 15.997], [2.017, 5.439, 24.326], [7.273, 5.442, 24.327], [7.485, 3.058, 20.498], [4.806, 0.27, 21.071], [10.56, 6.741, 15.994], [9.854, 0.192, 23.222], [3.489, 8.944, 22.942], [3.165, 0.192, 24.757], [3.49, 5.443, 22.94], [0.764, 1.939, 22.74], [8.42, 0.19, 24.749], [4.605, 0.192, 23.233], [1.62, 9.614, 19.555], [7.14, 4.921, 20.963], [4.725, 8.923, 20.184], [6.91, 8.292, 15.634], [4.606, 3.694, 23.23], [3.798, 7.413, 18.884], [1.905, 0.7, 18.296], [1.114, 5.976, 12.953], [0.766, 8.937, 22.74], [8.737, 1.941, 22.933], [2.018, 1.941, 24.326], [3.163, 7.192, 24.755], [3.949, 5.568, 20.048], [3.844, 5.053, 18.049], [8.784, 9.04, 15.66], [3.168, 7.352, 14.064], [10.526, 8.785, 16.291], [5.892, 7.158, 17.333], [1.437, 7.957, 13.11], [4.346, 5.209, 12.877], [7.356, 8.429, 11.975], [3.221, 0.68, 13.452], [1.028, 9.301, 14.574], [9.657, 4.17, 14.193], [5.601, 6.854, 14.655], [0.321, 1.944, 14.556], [4.234, 3.442, 16.925], [8.226, 2.607, 15.476], [0.248, 1.692, 19.029], [3.976, 7.213, 16.772], [2.296, 7.958, 16.725], [0.682, 0.12, 16.835], [8.483, 5.654, 19.734], [6.903, 9.109, 13.761], [1.573, 4.271, 14.585], [4.929, 9.05, 15.995], [2.858, 2.525, 18.122], [6.014, 5.468, 19.469], [1.923, 0.721, 14.963], [9.02, 4.771, 17.176], [1.419, 4.903, 11.177]]}, "run_times": ["melt and quench of 2 cells with the learned potential PET-MAD, 64 runs (172 atoms): 4,223 to 6,069 s each on 4 vCPUs (AMD EPYC).", "r²SCAN relaxation, 127 runs (172 atoms): 439 to 5,403 s each on 16 vCPUs (AMD EPYC, Intel Xeon).", "HSE06 single point, 4 runs (172 atoms): 706 to 1,193 s each on 16 vCPUs (AMD EPYC, Intel Xeon)."]}